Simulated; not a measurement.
{"formula": "LuTaO4", "space_group": "P2/c", "property": "elastic stiffness", "method": {"name": "r²SCAN, from the stresses under strains of about 1% with the atoms relaxed, at 0 K", "program": "dft", "known_error": "In our tests of r²SCAN on semiconductors and insulators without moments, the bulk modulus was typically 6% from the measured one (167 crystals), and the shear modulus 4%, mostly too high (57)."}, "notes": ["The constants are the independent ones, in Voigt's notation, with x along a and y in the plane of a and b.", "The first three moduli are a polycrystal's, as Hill's means of Reuss's and Voigt's bounds, and they give the sound speeds and the Debye temperature. The hydrostatic bulk modulus is a single crystal's, in the limit of zero pressure. The minimum conductivity is Cahill's estimate of what vibrations alone would carry in the same solid fully disordered, at high temperature, and isn't the crystal's.", "An elastically stable crystal can still have unstable vibrations.", "The values leave out spin–orbit coupling.", "The remaining notes are on the crystal's structure and ground state.", "In a wide-gap oxide of Ti, V, Nb, Ta, Mo or W, the gap in r²SCAN is typically 0 to 15% below the measured edge of absorption, by our tests.", "With spin–orbit coupling a gap in r²SCAN is usually too narrow, so it needn't be nearer the real one than the gap without."], "structure": {"cell": {"a": 5.054, "b": 5.428, "c": 5.232, "beta": 96.04}, "sites": [["Lu", "2e", 0, 0.2309, 0.25], ["Ta", "2f", 0.5, 0.6967, 0.25], ["O", "4g", 0.2476, 0.0833, 0.595], ["O", "4g", 0.267, 0.4326, -0.0008]], "relaxed_in": "r²SCAN", "starting_structure": "a calculated one from the Materials Project"}, "values": {"bulk_modulus_GPa": 134, "shear_modulus_GPa": 70.1, "young_modulus_GPa": 179, "poisson_ratio": 0.28, "elastically_stable": true, "elastic_constants_GPa": {"C11": 335, "C12": 76.4, "C13": 127, "C22": 132, "C23": 79.2, "C33": 343, "C44": 50.6, "C55": 80.1, "C66": 73.9, "C15": 10.2, "C25": -24.0, "C35": 12.8, "C46": -9.3}, "density_g_per_cm3": 9.77, "hydrostatic_bulk_modulus_GPa": 115, "bulk_modulus_bounds_GPa": [115, 153], "shear_modulus_bounds_GPa": [64.2, 76.1], "universal_anisotropy_index": 1.3, "bulk_over_shear_modulus": 1.91, "young_moduli_along_x_y_z_GPa": [264, 96.5, 267], "linear_compressibilities_along_x_y_z_per_TPa": [1.06, 6.73, 0.9], "longitudinal_sound_speed_km_per_s": 4.82, "transverse_sound_speed_km_per_s": 2.68, "mean_sound_speed_km_per_s": 2.98, "debye_temperature_K": 389, "minimum_lattice_thermal_conductivity_W_per_m_K": 1.1}, "measured": ["Measured on LuTaO4 (phase not stated): density 9.75 g/cm³."], "ground_state": {"method": "r²SCAN", "program": "dft", "energy_above_hull_meV_per_atom": 0, "magnetic_order": "none"}, "run_times": {"this_property": ["r²SCAN relaxation in a fixed cell for the elastic constants, 9 runs (12 atoms, 126 k-points): from 12 s (1 step) to 47 s (7 steps) on 16 vCPUs, summing to 4.3 min."]}}